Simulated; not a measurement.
{"formula": "SrTiVO5", "space_group": "C2/c", "property": "relaxed structure and formation energy", "method": {"name": "r²SCAN+U (U = 1.4 eV on Ti and 1 eV on V)", "program": "dft", "known_error": "On oxides and halides with a U in our tests, it missed measured formation enthalpies by 0.03 eV per atom and volumes by 1% on average. Its competing phases and elements may have used any of our builds. Put on one zero, their energies agreed within 0.13 meV per atom in nine of ten, but about one magnetic run in fifty ended in another state."}, "notes": ["A learned potential took the relaxation's first steps, and DFT finished it. No distortion of lower symmetry was looked for, except any that an order of spins or orbitals brings, so the crystal may be unstable against one.", "The hull is built from a list of measured and predicted phases of these elements, in the same method. Most of those were relaxed by a learned potential and then loosely by DFT, which in a few left the potential's cell as it was.", "The energies of the metals with a U, and of O₂, F₂ and Cl₂, each have a shift that is fitted to measured formation enthalpies.", "A label such as O1 counts that element's sites, in the structure's order.", "The formation energy is relative to fcc Sr (ferromagnetic in r²SCAN, unlike the real metal; the moments lower that metal by about 8 meV per Sr atom), Ti's fitted energy, V's fitted energy and O₂'s fitted energy.", "Our list of phases has no other structure of this formula, so none was compared.", "In our tests on six oxides and oxyhalides of Ti or V with one d electron, the gap in r²SCAN with a U was 0.1 to 0.7 eV too narrow in three, but about 0.8 too wide in the three whose measured gaps are only 0.1 to 0.2 eV.", "r²SCAN+U can choose the wrong magnetic order, or give one to a crystal that really has none.", "A U can give moments to a compound with one d electron that really has none, as it does the metal SrVO₃, and VO₂, whose ions really pair."], "caution": "Some of these results are doubtful; see the notes after them.", "values": {"formation_energy_eV_per_atom": -3.052, "energy_above_hull_meV_per_atom": 53, "band_gap_eV": 0.36, "gap_is_direct": false, "least_direct_gap_eV": 0.45, "density_g_per_cm3": 4.26, "volume_Å3_per_atom": 12.97, "magnetic_order": "ferromagnetic", "kind_of_order_is_decided_in_this_method": false, "net_moment_μB_per_formula_unit": 1.0, "dimensions_of_bonding": 3, "is_polar": false, "nearest_neighbours_Å": {"V–O": 1.78, "Ti–O": 1.89, "Sr–O": 2.47}, "neighbours": {"Sr": "9 O (7 at 2.47 to 2.64 and 2 at 3.25 Å) [2 more O at 3.72 Å]", "Ti": "6 O (2 at 1.89, 2 at 2.00 and 2 at 2.04 Å) [TiO₆ octahedron]", "V": "4 O (2 at 1.78 and 2 at 1.80 Å) [VO₄ tetrahedron, angles 102 to 119°]", "O1": "2 Ti at 1.89 Å (146° apart) and 1 Sr at 2.47 Å", "O2": "1 V at 1.80 Å, 1 Ti at 2.00 Å (V–O–Ti 131°) and 2 Sr at 2.55 and 2.64 Å", "O3": "1 V at 1.78 Å, 1 Ti at 2.04 Å (V–O–Ti 139°) and 2 Sr at 2.57 and 3.25 Å"}, "shortest_distances_of_other_pairs_Å": {"Sr–V": 3.28, "Ti–V": 3.45, "Sr–Ti": 3.52, "Ti–Ti": 3.61}, "lowest_mixture_of_other_formulas": [{"formula": "SrV2O5", "space_group": "Pmmn", "share_of_atoms": 0.5, "formation_energy_eV_per_atom": -2.811, "structure_is_by_analogy": true}, {"formula": "SrTiO3", "space_group": "I4/mcm", "share_of_atoms": 0.312, "formation_energy_eV_per_atom": -3.459, "structure_is_from": "the Materials Project"}, {"formula": "TiO2", "space_group": "I4_1/amd", "share_of_atoms": 0.188, "formation_energy_eV_per_atom": -3.301, "structure_is_from": "the Materials Project"}], "energy_above_that_mixture_meV_per_atom": 53}, "structure": {"cell": {"a": 6.699, "b": 9.246, "c": 7.217, "beta": 111.82}, "sites": [["Sr", "4e", 0, 0.3263, 0.25], ["Ti", "4a", 0, 0, 0], ["V", "4e", 0, 0.6814, 0.25], ["O", "4e", 0, 0.0593, 0.25], ["O", "8f", 0.0923, 0.2007, 0.6007], ["O", "8f", 0.187, 0.4391, 0.919]], "relaxed_in": "r²SCAN+U (U = 1.4 eV on Ti and 1 eV on V)", "before_relaxation": {"source": "a calculated one from the Alexandria database", "space_group": "C2/c", "cell": {"a": 6.817, "b": 9.333, "c": 7.329, "beta": 112.34}, "sites": [["Sr", "4e", 0, 0.3243, 0.25], ["Ti", "4a", 0, 0, 0], ["V", "4e", 0, 0.681, 0.25], ["O", "4e", 0, 0.0565, 0.25], ["O", "8f", 0.0911, 0.2011, 0.598], ["O", "8f", 0.1896, 0.4415, 0.9172]]}}, "notes_on_the_results": {"notes": ["The lowest orders that were compared lie within 1 meV per magnetic atom of each other, so in this method the crystal would order only below about 10 K, if at all, unless other pairs of spins couple more strongly.", "In a separate calculation of its elastic constants at 0 K, a strain lowered the structure's energy, so it came out mechanically unstable. These values are for it undistorted.", "Through its 9 O, Sr shares edges with 4 Sr, 4 Ti and 3 V, and corners with 2 Ti and 2 V. Through its 6 O, Ti shares edges with 4 Sr, and corners with 2 Sr, 2 Ti (Ti–O–Ti 146°) and 4 V. Through its 4 O, V shares edges with 3 Sr, and corners with 2 Sr and 4 Ti.", "The TiO₂ in the mixture lies 8 meV per atom below its usual form, which is in space group P4_2/mnm (COD 9001681).", "The magnetic order is undecided, since the lowest states are too close to rank with confidence.", "The gap depends on the order: in r²SCAN+U and on the same k-points, another state, with opposed spins and no net moment, has a gap that is 0.39 eV wider.", "Occupations of the d shells' natural orbitals, out of 1 for each spin, with U = 1.4 eV on Ti and 1 eV on V: Ti, majority 0.31, 0.28, 0.19, 0.17, 0.16 and minority 0.30, 0.26, 0.18, 0.17, 0.13; V, majority 0.95, 0.33, 0.28 × 2, 0.26 and minority 0.29, 0.27, 0.25, 0.22, 0.14.", "The electrons with a U may settle in several states, and this is the lowest that a search found in this cell.", "The band gap is indirect, from the zone-boundary point k = (0, 1, 0) to Γ. Both edges of the gap belong to the majority spin. The least direct gap within one spin lies at Γ. Here k is in the reciprocal axes of the conventional cell."]}, "run_times": {"relaxation_and_ground_state": ["The learned potential PET-OMat, first guess at the structure, which DFT may not use (16 atoms): 10 s on 4 vCPUs (Intel Xeon).", "r²SCAN+U single point, 5 runs (16 atoms): from 11 s (24 k-points, spin-polarised, light settings) to 18 s (48 k-points, spin-polarised) on 4 vCPUs (AMD EPYC), summing to 67 s.", "r²SCAN+U single point, 17 runs (spin-polarised): from 10 s (16 atoms, 96 k-points, light settings) to 48 s (32 atoms, 48 k-points, light settings) on 16 vCPUs (AMD EPYC), summing to 6.5 min.", "r²SCAN+U search for the lowest filling of the orbitals, 2 runs (16 atoms, 18 k-points, spin-polarised, light settings): 11 to 42 s each on 4 vCPUs (AMD EPYC).", "r²SCAN+U relaxation (16 atoms, 100 k-points, spin-polarised, 6 steps): 27 s on 16 vCPUs (AMD EPYC).", "r²SCAN+U single point with band energies, 2 runs (16 atoms, 192 k-points, spin-polarised): 14 s (bands at 10 k-points) and 38 s (bands at 175 k-points) on 16 vCPUs (AMD EPYC).", "Together these used 2.2 vCPU-hours."]}}